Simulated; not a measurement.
{"material": "amorphous SiO₂/largely crystalline HfO₂ with an oxide layer of 50% Sm and 50% Ti", "family": "dipole layers between amorphous silica and largely crystalline hafnia", "design": {"dopant": "Ti", "codopant": "Sm", "share": 50}, "added_cations_1e14_per_cm2": {"Sm": 3.63, "Ti": 3.63}, "method": "Learned potentials made this structure. NEP89 quenched the two films, and PET-MAD relaxed them, and then, with every mass set to 25 u, melted the middle of the stack at 5000 K, held it at 3200 K for 4.5 ps, cooled it to 1400 K in 9 ps and then to 100 K, and relaxed it. r²SCAN in our DFT code at 500 eV (PAW, Γ point, dipole correction) then relaxed it for up to 12 steps, towards 0.12 eV/Å. Atoms tagged 0 stayed where the potentials put them, and those tagged 2 moved as one body. The undoped stacks' and crystalline oxides' values were calculated beforehand in our DFT code, with the same PAW files. A threshold shift is the vacuum step of a blank, which is the same stack with a layer of HfO₂, less this stack's. The learned potential is poor for open 4f shells, so it melted Y in place of Sm, and only the DFT relaxation tells the two apart. There Sm is trivalent, with its 4f electrons held in the core, so their levels are left out of the gap.", "check_against_measurements": "This method missed its check: for six elements, differences between mean shifts were 0.32 V off, where 0.25 was allowed and predicting no change gives 0.44. That supports a large change's direction, and not its size. The other quantities are unchecked. No measured shift was compared for Sm. Measured with Ti alone, in other stacks: about +0.25 V for 1 nm of its oxide (Maeng et al., Applied Physics Letters 96, 082905, 2010).", "limits": "There is no silicon channel, gate metal or fixed charge, and the layer was put at the interface by hand. The potentials have no explicit long-range electrostatics. PET-MAD's energies favour large dipoles more than r²SCAN's do, so it probably exaggerates differences between layers. The slab's free faces can set its gap. The melt's height is fixed by an assumed volume for each oxide, which the added thickness mostly repeats.", "note": "This is one small glass. Its step scatters from glass to glass by 0.6 to 1.2 V, depending on the layer, so only the mean of many is a prediction. A state's shares are as our DFT code divides it among the atoms, and another division would give other shares.", "caution": "Some of these results are doubtful; see the notes after them.", "zero_of_the_shifts": "The blank only adds HfO₂ to HfO₂, which should shift nothing, yet its vacuum step lies 0.26 ± 0.05 V from that of the stack with no layer, for an unknown cause. So the zero of these shifts is unsure by about that much, and those from the blank were mostly more negative than the measured ones. This layer's mean shift is negative from the blank and positive from the stack with no layer, so the calculation doesn't show which way it moves a threshold.", "threshold_shift_of_all_cells_V": {"mean": -0.202, "standard_error": 0.065, "cells": 126, "mean_from_the_stack_with_no_layer": 0.062}, "r2SCAN": {"vacuum_step_hafnia_less_silica_eV": -0.675, "slab_gap_eV": 3.151, "highest_filled_state_shares": {"O": 0.95, "Si": 0.03, "Hf": 0.0, "Ti": 0.0, "Sm": 0.02}, "lowest_empty_state_shares": {"O": 0.21, "Si": 0.0, "Hf": 0.04, "Ti": 0.75, "Sm": 0.0}, "threshold_shift_V": -0.913, "largest_force_left_eV_per_angstrom": 0.109, "dopants": {"Sm": {"effective_coordination_number": 5.15, "oxygen_bond_angstrom": 2.341, "share_of_its_oxygens_on_Si": 0.5, "share_of_its_oxygens_on_Hf": 0.5}, "Ti": {"effective_coordination_number": 4.56, "oxygen_bond_angstrom": 1.88, "share_of_its_oxygens_on_Si": 0.39, "share_of_its_oxygens_on_Hf": 0.5}}, "Si_O_Si_bridges": 41, "oxygens_on_one_Si": 13, "O_O_bonds": 0}, "structure_from_the_learned_potentials": {"cell_angstrom": [10.5, 10.5, 29.0], "elements": "O Si O O Si O O O O O O O Si Si O O Si Si O O Si O O O O O O Si Si O Si Si O Si Si Si O Si O O O Si Si O O O O O Si Si O O Si Si O O O O O O Si O O O O Si O O O O Si O O O O Hf O O Hf O O O O O O O Hf O O O O O O Hf O O O O Hf O O O Hf Hf O O Hf Hf O O O O O O O O Hf O Hf O Hf Hf O Hf O Hf O Hf O Hf Hf O Hf O O Hf O Hf Hf O O Hf O Hf Ti Sm O O O O O Sm Sm Ti O O Ti O O O Sm O O Ti O O", "tags": "1110101000100111000001001001111110110001010111110001001000010100101100101222221122111122212121221122121111222111111212221222212121112121222112111111111111111111111111", "positions_angstrom": [[5.015, 5.058, 14.029], [2.354, 8.065, 11.892], [4.063, 4.878, 10.368], [10.174, 3.996, 5.124], [5.97, 1.891, 11.625], [6.128, 1.006, 5.602], [5.656, 1.826, 10.022], [4.032, 7.667, 8.225], [0.287, 7.834, 7.44], [8.171, 8.088, 7.789], [5.882, 8.551, 12.132], [9.475, 1.37, 5.515], [5.433, 10.312, 6.496], [3.194, 4.109, 9.38], [9.908, 8.553, 9.77], [10.16, 2.096, 10.807], [9.619, 8.668, 8.189], [2.504, 10.096, 6.758], [2.319, 4.42, 5.502], [2.261, 8.677, 5.955], [0.765, 8.012, 5.895], [6.744, 6.778, 9.834], [1.303, 0.606, 6.385], [10.314, 9.224, 5.284], [8.613, 7.998, 12.022], [5.412, 8.695, 6.178], [7.575, 3.194, 5.426], [4.544, 3.536, 13.717], [4.725, 9.657, 11.748], [5.246, 3.204, 12.248], [9.834, 8.813, 11.371], [8.798, 1.223, 10.917], [10.242, 4.388, 9.719], [4.936, 7.294, 6.921], [10.012, 6.006, 15.728], [0.576, 3.399, 10.643], [6.409, 2.52, 7.728], [6.594, 1.3, 8.789], [6.242, 6.45, 7.368], [2.003, 3.139, 9.794], [8.523, 5.543, 8.348], [7.304, 8.105, 12.979], [10.264, 0.127, 6.169], [8.058, 1.049, 9.459], [2.909, 3.651, 13.922], [5.286, 0.572, 12.243], [4.078, 3.991, 16.584], [3.195, 6.827, 12.451], [9.132, 2.937, 5.832], [0.816, 5.0, 5.756], [6.099, 10.469, 7.979], [2.433, 7.975, 10.241], [6.217, 2.586, 6.103], [9.75, 4.507, 8.221], [0.746, 8.406, 12.106], [9.269, 3.171, 7.436], [0.504, 5.069, 7.354], [4.152, 6.164, 6.044], [0.719, 6.55, 5.192], [4.544, 9.5, 10.124], [3.755, 4.588, 6.275], [10.406, 2.932, 14.297], [2.544, 9.824, 8.35], [3.454, 4.271, 7.839], [9.37, 10.365, 11.55], [7.463, 6.754, 8.361], [1.144, 5.833, 18.217], [7.602, 1.881, 11.843], [3.888, 0.28, 6.355], [4.923, 3.544, 5.776], [3.391, 8.762, 9.23], [9.679, 10.195, 7.632], [3.924, 0.627, 20.185], [2.759, 2.382, 21.856], [0.034, 2.374, 22.051], [4.164, 7.624, 22.346], [2.792, 0.626, 23.807], [8.043, 0.626, 23.808], [10.381, 4.183, 18.577], [6.6, 7.609, 19.992], [0.027, 5.871, 22.055], [8.037, 4.125, 23.822], [1.377, 4.139, 20.024], [9.125, 4.07, 20.227], [8.933, 2.553, 18.137], [6.833, 8.88, 17.799], [9.41, 4.121, 22.347], [2.788, 4.123, 23.817], [0.353, 0.619, 23.866], [6.566, 0.455, 19.706], [2.751, 5.868, 21.859], [4.045, 9.341, 18.295], [8.001, 5.869, 21.861], [7.672, 5.779, 19.832], [8.01, 2.385, 21.861], [0.034, 9.369, 22.047], [9.351, 0.535, 16.463], [3.948, 7.6, 20.175], [1.501, 2.374, 23.439], [8.04, 7.622, 23.812], [1.438, 9.673, 17.87], [5.599, 7.629, 23.876], [5.332, 7.542, 18.385], [2.96, 9.823, 16.541], [6.839, 6.546, 13.163], [6.313, 5.737, 18.294], [4.164, 4.125, 22.346], [6.752, 2.377, 23.443], [5.28, 9.373, 22.054], [4.985, 2.312, 14.658], [10.257, 7.456, 16.493], [9.092, 5.916, 18.456], [9.146, 7.635, 20.261], [3.887, 4.193, 20.069], [9.1, 0.668, 20.06], [0.349, 7.622, 23.871], [7.665, 2.342, 19.711], [5.603, 0.625, 23.869], [9.415, 7.62, 22.343], [5.596, 4.125, 23.875], [7.809, 9.266, 19.688], [4.169, 0.627, 22.342], [2.788, 7.622, 23.814], [6.747, 5.874, 23.446], [5.285, 2.378, 22.054], [10.307, 0.677, 18.317], [5.277, 5.877, 22.06], [2.568, 9.415, 19.766], [2.758, 9.372, 21.858], [2.563, 5.927, 19.702], [10.408, 7.472, 18.574], [1.335, 0.576, 19.96], [1.5, 9.369, 23.439], [9.361, 9.246, 18.343], [8.01, 9.372, 21.859], [2.337, 2.343, 19.766], [0.346, 4.121, 23.873], [9.42, 0.621, 22.341], [6.75, 9.374, 23.441], [4.769, 0.52, 16.701], [2.472, 1.13, 15.74], [1.496, 5.869, 23.443], [8.536, 6.378, 15.146], [5.064, 4.145, 18.418], [5.062, 0.795, 18.581], [8.428, 8.988, 16.195], [0.779, 5.701, 14.687], [5.648, 6.723, 16.039], [6.145, 2.359, 18.198], [1.419, 7.73, 19.9], [0.945, 2.406, 18.192], [8.856, 2.706, 15.848], [3.578, 6.066, 15.609], [3.901, 2.128, 16.144], [7.533, 9.022, 14.247], [6.587, 4.026, 20.031], [1.088, 4.071, 13.787], [0.928, 4.172, 11.976], [3.799, 6.105, 18.063], [3.247, 9.396, 12.355], [5.335, 6.299, 11.492], [3.067, 8.158, 15.651], [9.965, 4.546, 16.51], [6.751, 5.695, 14.976], [3.689, 2.168, 18.257], [7.191, 4.056, 15.471]]}, "structure_after_r2SCAN": {"cell_angstrom": [10.5, 10.5, 29.0], "elements": "O Si O O Si O O O O O O O Si Si O O Si Si O O Si O O O O O O Si Si O Si Si O Si Si Si O Si O O O Si Si O O O O O Si Si O O Si Si O O O O O O Si O O O O Si O O O O Si O O O O Hf O O Hf O O O O O O O Hf O O O O O O Hf O O O O Hf O O O Hf Hf O O Hf Hf O O O O O O O O Hf O Hf O Hf Hf O Hf O Hf O Hf O Hf Hf O Hf O O Hf O Hf Hf O O Hf O Hf Ti Sm O O O O O Sm Sm Ti O O Ti O O O Sm O O Ti O O", "tags": "1110101000100111000001001001111110110001010111110001001000010100101100101222221122111122212121221122121111222111111212221222212121112121222112111111111111111111111111", "positions_angstrom": [[5.207, 4.878, 14.13], [2.37, 7.998, 11.86], [4.093, 4.644, 10.389], [10.174, 3.996, 5.124], [6.012, 1.805, 11.623], [6.128, 1.006, 5.602], [5.666, 1.791, 10.029], [4.032, 7.667, 8.225], [0.287, 7.834, 7.44], [8.171, 8.088, 7.789], [5.931, 8.456, 12.193], [9.475, 1.37, 5.515], [5.433, 10.312, 6.496], [3.193, 3.982, 9.355], [9.918, 8.529, 9.763], [10.162, 2.027, 10.737], [9.619, 8.668, 8.189], [2.504, 10.096, 6.758], [2.319, 4.42, 5.502], [2.261, 8.677, 5.955], [0.765, 8.012, 5.895], [6.763, 6.76, 9.833], [1.303, 0.606, 6.385], [10.314, 9.224, 5.284], [8.642, 7.929, 12.012], [5.412, 8.695, 6.178], [7.575, 3.194, 5.426], [4.724, 3.365, 13.792], [4.771, 9.546, 11.77], [5.334, 3.121, 12.275], [9.858, 8.753, 11.368], [8.818, 1.148, 10.883], [10.249, 4.358, 9.724], [4.936, 7.294, 6.921], [10.253, 5.711, 15.78], [0.596, 3.312, 10.581], [6.409, 2.52, 7.728], [6.594, 1.3, 8.789], [6.242, 6.45, 7.368], [1.971, 3.018, 9.672], [8.523, 5.543, 8.348], [7.365, 8.011, 13.015], [10.264, 0.127, 6.169], [8.06, 1.003, 9.434], [3.102, 3.519, 14.009], [5.334, 0.478, 12.224], [4.479, 3.608, 16.712], [3.214, 6.724, 12.328], [9.132, 2.937, 5.832], [0.816, 5.0, 5.756], [6.099, 10.469, 7.979], [2.389, 7.991, 10.211], [6.217, 2.586, 6.103], [9.75, 4.507, 8.221], [0.764, 8.346, 12.11], [9.269, 3.171, 7.436], [0.504, 5.069, 7.354], [4.152, 6.164, 6.044], [0.719, 6.55, 5.192], [4.568, 9.423, 10.148], [3.755, 4.588, 6.275], [10.662, 2.663, 14.258], [2.544, 9.824, 8.35], [3.454, 4.271, 7.839], [9.393, 10.306, 11.547], [7.463, 6.754, 8.361], [1.531, 5.464, 18.264], [7.64, 1.802, 11.826], [3.888, 0.28, 6.355], [4.923, 3.544, 5.776], [3.39, 8.752, 9.232], [9.679, 10.195, 7.632], [4.308, 0.237, 20.277], [3.13, 2.012, 21.943], [0.405, 2.003, 22.138], [4.535, 7.253, 22.433], [3.163, 0.255, 23.894], [8.414, 0.255, 23.894], [10.747, 3.815, 18.639], [6.977, 7.252, 20.108], [0.398, 5.5, 22.142], [8.408, 3.754, 23.909], [1.734, 3.782, 20.095], [9.502, 3.697, 20.301], [9.313, 2.211, 18.208], [7.175, 8.559, 17.946], [9.782, 3.75, 22.433], [3.159, 3.752, 23.904], [0.724, 0.249, 23.953], [6.946, 0.113, 19.806], [3.122, 5.498, 21.946], [4.416, 8.989, 18.363], [8.372, 5.498, 21.948], [8.05, 5.429, 19.925], [8.381, 2.014, 21.948], [0.405, 8.998, 22.134], [9.734, 0.189, 16.543], [4.321, 7.239, 20.261], [1.872, 2.003, 23.526], [8.411, 7.251, 23.899], [1.825, 9.373, 17.946], [5.97, 7.258, 23.963], [5.698, 7.194, 18.518], [3.349, 9.511, 16.621], [6.966, 6.444, 13.241], [6.691, 5.392, 18.394], [4.535, 3.754, 22.433], [7.123, 2.006, 23.53], [5.651, 9.003, 22.141], [5.227, 2.094, 14.629], [10.62, 7.1, 16.588], [9.47, 5.554, 18.548], [9.519, 7.263, 20.345], [4.248, 3.813, 20.163], [9.471, 0.316, 20.137], [0.72, 7.252, 23.958], [8.056, 1.989, 19.796], [5.974, 0.254, 23.956], [9.786, 7.249, 22.43], [5.968, 3.754, 23.962], [8.193, 8.915, 19.788], [4.54, 0.256, 22.429], [3.159, 7.251, 23.9], [7.118, 5.503, 23.533], [5.656, 2.007, 22.14], [10.68, 0.321, 18.38], [5.648, 5.506, 22.147], [2.936, 9.072, 19.85], [3.129, 9.002, 21.945], [2.918, 5.554, 19.797], [10.77, 7.109, 18.657], [1.706, 0.22, 20.062], [1.871, 8.999, 23.525], [9.74, 8.889, 18.437], [8.381, 9.002, 21.946], [2.71, 1.981, 19.852], [0.717, 3.75, 23.959], [9.792, 0.25, 22.428], [7.121, 9.003, 23.527], [5.21, 0.175, 16.755], [2.886, 0.824, 15.832], [1.867, 5.498, 23.53], [8.782, 6.207, 15.249], [5.462, 3.789, 18.539], [5.457, 0.422, 18.674], [8.72, 8.628, 16.222], [0.946, 5.445, 14.661], [5.931, 6.462, 16.183], [6.542, 2.005, 18.268], [1.797, 7.372, 19.954], [1.333, 2.047, 18.269], [9.095, 2.372, 15.863], [3.745, 5.719, 15.826], [4.34, 1.773, 16.229], [7.642, 8.902, 14.292], [6.96, 3.668, 20.121], [1.282, 3.855, 13.739], [1.071, 3.989, 11.93], [4.173, 5.725, 18.189], [3.286, 9.299, 12.372], [5.365, 6.122, 11.548], [3.348, 7.889, 15.673], [10.242, 4.25, 16.551], [6.974, 5.511, 15.014], [4.083, 1.762, 18.361], [7.445, 3.856, 15.413]]}, "notes_on_the_results": {"known_limit": "Where our DFT code holds a lanthanide's 4f shell in the core, it uses pslibrary's PAW files with an added f projector. That projector was set by agreement with VASP, so a repeat in VASP isn't wholly independent. "}, "run_times": ["melt and quench of 2 cells with the learned potential PET-MAD, 64 runs (166 atoms): 2,433 to 7,972 s each on 4 vCPUs (AMD EPYC, Intel Xeon).", "r²SCAN relaxation in our DFT code, 128 runs (166 atoms): 126 to 1,040 s each on 16 vCPUs (AMD EPYC, Intel Xeon).", "HSE06 single point in our DFT code, 4 runs (166 atoms): 474 to 921 s each on 16 vCPUs (AMD EPYC)."]}